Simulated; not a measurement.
{"formula": "BaNiAuP", "space_group": "P4/nmm", "property": "Mössbauer parameters", "of": {"nucleus": "197Au"}, "method": {"name": "r²SCAN", "program": "dft", "known_error": "Those of linear gold(I) were 11 to 38% too small, and those of square-planar gold(III) up to 1.9 mm/s off, most of all where the measured one is near zero."}, "notes": ["Spin–orbit coupling is left out, which can move the gradients at and beside Au. In our tests it moved some heavy elements' by next to nothing, and Bi's in Bi₂Se₃ by over half.", "The line was fitted to shifts from −1.47 to +2.45 mm/s, so one outside that range may be further off."], "structure": {"origin_choice": 2, "cell": {"a": 3.915, "c": 11.325}, "sites": [["Ba", "2c", 0.25, 0.25, 0.2514], ["Ni", "2a", 0.75, 0.25, 0], ["Au", "2b", 0.75, 0.25, 0.5], ["P", "2c", 0.25, 0.25, 0.9016]], "relaxed_in": "r²SCAN", "starting_structure": "a calculated one from the Alexandria database"}, "values": {"sites": {"Au": {"isomer_shift_mm_per_s": null, "quadrupole_splitting_mm_per_s": 4.5, "Vzz_1e21_V_per_m2": 42.4, "asymmetry": 0, "Vzz_axis": "along c"}}}, "ground_state": {"method": "r²SCAN", "program": "dft", "energy_above_hull_meV_per_atom": 84, "magnetic_order": "none"}, "notes_on_the_results": {"notes": ["The parameters are for atoms at rest. Velocities are for the γ ray of 77.3 keV. The splitting has the sign of eQVzz, for the ground level's tabulated quadrupole moment Q of +547 mb (Stone, IAEA, INDC(NDS)-0833, 2021).", "At Au the isomer shift comes out as +4.06 mm/s.", "By Löwdin's projections in the DFT code, Au's d orbitals hold 9.71 electrons, and dxy + dx²−y² − (dxz + dyz)/2 − dz² is −0.01, with z along the axis of Vzz. These counts move charge from anions to cations, so they compare only between sites with like neighbours, and to about 0.03 electron. A positive imbalance makes Vzz more positive, but uneven p orbitals, which aren't counted, often outweigh it.", "The isomer shift is against a source in Pt, from the density at the nucleus by a straight line that is fitted to the measured shifts of 12 sites. It misses those by nearly a fifth of their range, so the shift isn't given as a value."]}, "run_times": {"this_property": ["r²SCAN single point with electric field gradients (8 atoms, 2,250 k-points): 53 s on 4 vCPUs (Intel Xeon).", "r²SCAN single point with electric field gradients on a coarser k-mesh as a check (8 atoms, 1,024 k-points): 86 s on 4 vCPUs (Intel Xeon).", "r²SCAN single point (8 atoms, 486 k-points): 17 s on 4 vCPUs (Intel Xeon).", "Together these used 10 vCPU-minutes."]}}